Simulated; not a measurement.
{"formula": "Mg2P2Se6", "space_group": "C2/m", "property": "phonon spectrum", "method": {"name": "harmonic phonons by finite displacements in r²SCAN+rVV10", "program": "The DFT code for the forces and phonopy 4.13 for the dynamical matrices, with our own scripts for the force constants, their interpolation and the sums", "known_error": "In our tests of r²SCAN on insulators without moments, the highest optical frequency at Γ, without any longitudinal shift, was typically 1.3% from the measured one (91 crystals) and the entropy at 298 K 1.2% (62), with nine in ten within about 6 and 4%, but one soft polar mode was 30% too low. Those tests had phonopy's usual interpolation, and not this one, which hasn't been tested against measurement. It's least sure for the softest sound waves, which it can make too stiff or too soft, and so for the displacements, above all in layers, chains or molecules."}, "notes": ["The force constants are from frozen waves at 6 distinct wavevectors, on a superlattice that is at least 12 Å across. One further wave was calculated apart, and the interpolation doesn't use it.", "The LO–TO splitting is from Born charges and ε∞ found by perturbation theory with r²SCAN.", "The sums over the modes are given whether or not the crystal survives to each temperature, and leave out anharmonicity and thermal expansion.", "An instability between the calculated wavevectors could be missed, as could a weak one to a uniform strain.", "The Debye temperature is that of a Debye spectrum with the same mean frequency, and can lie far from the usual one, which rests on the sound waves.", "Wavevectors q are in the reciprocal axes of the conventional cell. After ≡ comes the shortest equivalent one.", "The remaining notes are on the crystal's structure and ground state.", "The gap in r²SCAN+rVV10 is typically 20 to 30% too narrow, by our tests."], "caution": "Some of these results are doubtful; see the notes after them.", "values": {"has_imaginary_modes": false, "highest_frequency_cm-1": 498, "optical_frequencies_at_gamma_cm-1": [51, 84, 84, 107, 115, 115, 125, 127, 144, 146, 146, 150, 165, 166, 214, 216, 219, 222, 231, 233, 262, 340, 442, 442, 454, 454, 497], "frequencies_at_zone_boundary_cm-1": {"q = (0, 0, 1/2)": [21, 21, 45, 51, 83, 83, 108, 113, 116, 126, 126, 144, 145, 145, 147, 165, 166, 214, 216, 219, 222, 232, 232, 264, 350, 442, 442, 454, 454, 497], "q = (1, 0, 1/2) ≡ (0, 1, 1/2)": [53, 61, 79, 81, 84, 86, 96, 97, 126, 127, 127, 129, 138, 139, 155, 162, 164, 211, 217, 219, 233, 235, 245, 254, 318, 462, 462, 464, 466, 497], "q = (1/2, 1/2, 1/2)": [54, 58, 77, 79, 85, 86, 95, 98, 125, 128, 128, 131, 139, 139, 155, 161, 163, 212, 216, 219, 233, 237, 244, 255, 318, 460, 463, 464, 468, 498], "q = (1, 0, 0) ≡ (0, 1, 0)": [56, 56, 72, 78, 87, 87, 95, 99, 124, 128, 130, 131, 140, 142, 152, 161, 163, 210, 218, 218, 232, 235, 245, 264, 316, 455, 465, 467, 468, 497], "q = (1/2, 1/2, 0)": [56, 56, 74, 80, 85, 89, 96, 98, 125, 127, 129, 131, 139, 140, 153, 163, 165, 211, 216, 218, 233, 236, 244, 261, 316, 457, 461, 467, 469, 496]}, "dispersion_cm-1": {"(ζ, 0, 0)": {"ζ = 0": [0, 0, 0, 51, 84, 85, 107, 115, 115, 125, 127, 145, 146, 146, 150, 165, 166, 216, 219, 222, 231, 233, 252, 263, 340, 442, 454, 454, 457, 497], "ζ = 1/2*": [49, 62, 72, 80, 87, 90, 90, 109, 110, 128, 128, 136, 140, 142, 156, 162, 167, 203, 217, 227, 227, 238, 242, 260, 319, 458, 460, 467, 468, 496], "ζ = 1": [56, 56, 72, 78, 87, 87, 95, 99, 124, 128, 130, 131, 140, 142, 152, 161, 163, 210, 218, 218, 232, 235, 245, 264, 316, 455, 465, 467, 468, 497]}, "(0, ζ, 0)": {"ζ = 0": [0, 0, 0, 51, 84, 85, 107, 115, 116, 125, 127, 144, 146, 147, 150, 165, 166, 214, 219, 222, 231, 233, 256, 262, 340, 442, 454, 454, 459, 497], "ζ = 1/2*": [25, 47, 55, 66, 86, 86, 101, 110, 119, 125, 132, 136, 140, 146, 149, 160, 164, 212, 220, 226, 226, 237, 255, 261, 326, 452, 458, 459, 464, 497], "ζ = 1": [56, 56, 72, 78, 87, 87, 95, 99, 124, 128, 130, 131, 140, 142, 152, 161, 163, 210, 218, 218, 232, 235, 245, 264, 316, 455, 465, 467, 468, 497]}, "(0, 0, ζ)": {"ζ = 0": [0, 0, 0, 51, 84, 85, 107, 115, 115, 125, 127, 144, 146, 146, 150, 165, 166, 214, 216, 219, 222, 231, 233, 264, 351, 442, 442, 454, 454, 497], "ζ = 1/4*": [14, 15, 32, 51, 83, 84, 108, 114, 115, 126, 126, 146, 146, 146, 148, 165, 165, 214, 216, 219, 222, 232, 233, 264, 350, 442, 442, 454, 454, 497], "ζ = 1/2": [21, 21, 45, 51, 83, 83, 108, 113, 116, 126, 126, 144, 145, 145, 147, 165, 166, 214, 216, 219, 222, 232, 232, 264, 350, 442, 442, 454, 454, 497]}}, "density_of_states": {"bin_width_cm-1": 25, "percent_of_modes": [0, 3, 7, 13, 8, 17, 9, 0, 10, 10, 4, 0, 2, 1, 0, 0, 0, 1, 12, 3]}, "mean_frequency_cm-1": 205, "mean_frequency_by_element_cm-1": {"Mg": 217, "P": 386, "Se": 141}, "debye_temperature_of_the_mean_frequency_K": 394, "widest_gap_cm-1": 91, "branch_groups": [{"branches": 17, "range_cm-1": [0, 172], "kinetic_energy_percent": {"Se": 88}}, {"branches": 7, "range_cm-1": [200, 264], "kinetic_energy_percent": {"Mg": 69, "Se": 30}}, {"branches": 1, "range_cm-1": [316, 351], "kinetic_energy_percent": {"P": 53, "Se": 32, "Mg": 15}}, {"branches": 4, "range_cm-1": [442, 469], "kinetic_energy_percent": {"P": 82, "Se": 16}}, {"branches": 1, "range_cm-1": [496, 498], "kinetic_energy_percent": {"P": 96}}], "zero_point_energy_meV_per_atom": 38.2, "vibrational_free_energy_meV_per_atom": {"50 K": 38, "100 K": 34, "200 K": 15, "298 K": -13, "600 K": -141, "1000 K": -369}, "vibrational_entropy_J_per_K_mol_atoms": {"50 K": 3.8, "100 K": 11.2, "200 K": 23.3, "298 K": 31.8, "600 K": 48.3, "1000 K": 60.8}, "isochoric_heat_capacity_J_per_K_mol_atoms": {"50 K": 7.1, "100 K": 14.2, "200 K": 20.3, "298 K": 22.5, "600 K": 24.3, "1000 K": 24.7}, "isochoric_specific_heat_at_298_K_J_per_g_K": 0.384, "mean_on_site_force_constant_N_per_m": {"Mg": 73, "P": 308, "Se": 126}, "rms_displacement_along_one_axis_at_298_K_Å": {"Mg": 0.123, "P": 0.096, "Se": 0.11}, "rms_displacement_along_one_axis_at_0_K_Å": {"Mg": 0.062, "P": 0.046, "Se": 0.045}, "rms_displacement_by_axis_at_298_K_Å": {"Mg": {"a": 0.107, "b": 0.107, "c": 0.147}, "P": {"a": 0.087, "b": 0.088, "c": 0.108}, "Se": {"a": 0.104, "b": 0.105, "c": 0.12}}}, "structure": {"cell": {"a": 6.389, "b": 11.071, "c": 7.127, "beta": 106.97}, "sites": [["Mg", "4g", 0, 0.1671, 0], ["P", "4i", 0.447, 0, 0.8371], ["Se", "4i", 0.2512, 0, 0.2505], ["Se", "8j", 0.2468, 0.335, 0.2519]], "relaxed_in": "r²SCAN+rVV10", "starting_structure": "a calculated one from the Alexandria database"}, "ground_state": {"method": "r²SCAN+rVV10", "program": "dft", "energy_above_hull_meV_per_atom": 0, "magnetic_order": "none"}, "notes_on_the_results": {"notes": ["For the interpolation, each force constant, apart from the dipoles' part, which is summed by Ewald's method, is shared among its pair's periodic images, with weights that fall as the seventh power of their distance, and the shares are then adjusted to meet Born and Huang's conditions of rotational invariance and zero stress. That leaves the modes at the superlattice's own wavevectors as they were calculated.", "Calculated apart, the lowest mode is 11 cm⁻¹ at q = (0, 1/4, 0), where the interpolation gives 11.", "The optical frequencies at Γ are without the shift of the longitudinal modes, which takes none above the highest.", "The zone's boundary is listed only where a wave doubles the cell. The softest mode there has 81% of its kinetic energy on Se and 11% on P, and moves the atoms mostly along a.", "The displacements are rough, since they rest on long waves that slide layers, chains or molecules past one another.", "The dispersion's lines are in the reciprocal axes of the conventional cell, and run from Γ up to the wave that doubles the primitive cell. A point with * is interpolated, which is least sure for the lowest branches, and can make a real mode imaginary, or an imaginary one real. At ζ = 0 the longitudinal modes have their shift for that direction."]}, "run_times": {"this_property": ["r²SCAN+rVV10 single point, 86 runs: from 9 s (10 atoms, 160 k-points) to 2.1 min (80 atoms, 20 k-points) on 16 vCPUs, summing to 49 min.", "r²SCAN DFPT permittivity and Born charges with their ground state (10 atoms, 80 k-points, 7×7×7 k-mesh for the density and further k-points of its own for the field's response): 71 s on 16 vCPUs (AMD EPYC).", "phonopy, phonon spectrum and thermal properties from given force constants (10 atoms): 3 s on 4 vCPUs (Intel Xeon).", "phonopy, phonon spectrum and thermal properties from given force constants (10 atoms): 32 s on 1 vCPU (Intel Xeon).", "phonopy, phonon density of states from given force constants (10 atoms): 13 s on 1 vCPU (Intel Xeon).", "phonopy, phonon dispersion from given force constants (10 atoms): 1 s on 1 vCPU (Intel Xeon).", "Together these used 13 vCPU-hours."]}}